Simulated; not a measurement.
{"fragment": "chd", "formula": "C6H8", "covered_by": "CH2CHCHCH2*, 2 in the cell, or 2.0 a nm²", "abbreviations": {"chd": "1,3-cyclohexadiene, C6H8"}, "face": "Ru(0001)", "about": "Part of a network of reactions for the thermal atomic layer deposition of Ru on itself. The slab was cut from the crystal at rev-vdW-DF2's lattice (a = 2.711, c = 4.276 Å), and is 6.4 Å thick, with its lowest 50% of atoms held. In rev-vdW-DF2's tests of this slab with Cl, CO and an adatom, a finer k-mesh than the energies' moved an energy of adsorption by up to 0.01 eV (0.5%), a wider cell (where the site was the same) by 0.01 eV (0.6%), and more held layers by 0.07 eV (3.3%), where the percentages are of those energies' mean size.", "method": "Plane-wave PAW DFT in our DFT code. rev-vdW-DF2 made the structures and vibrations, from starts that learned potentials proposed, and r²SCAN+rVV10, optB88-vdW and RPBE are single points on those structures. optB88-vdW is close kin to rev-vdW-DF2, so their agreement shows little. RPBE has no dispersion, so it binds large fragments too weakly, to the slab and to each other. A star marks what is adsorbed. Energies are electronic, with no zero-point energy unless they say so. PET-MAD ran with D3 dispersion. The slab is Ru64, with its lowest 32 atoms held, in a cell of 1.02 nm² by 22.5 Å, with a dipole correction. Its k-mesh is 2×2 shifted for structures and 3×3 shifted for energies, which are extrapolated from a Gaussian smearing of 0.2 eV. Each energy had a search for lower electronic states. rev-vdW-DF2's also tested for a magnet, and the other methods have spin only where it found one. In a bond or a structure the slab's atoms are marked (s) and the layer's (l), and z is from the slab's highest atom under the layer alone. Atoms count as bonded within 1.22 times the sum of their covalent radii plus 0.1 Å, and hollows of different stacking aren't told apart. Wavenumbers are with the slab held still, so by the reduced mass the stretch of a bond to one of its atoms is too low, by up to about half where that atom is much the lighter. The layer is held still too, so the stretch of a heavy atom's bond to one of its light atoms can be several times too low. The layer's copies are spectators, and whatever the equation names is added to them. Every structure has that same count, which stay whole on the slab but are arranged anew, and its energy is taken against the layer alone, as its own search arranged it, which needn't be the lowest way. What is added can squeeze the spectators into the rest of a small cell, which can cost more than on a wide face at this coverage. Only a metal atom that is added, bare or in a complex, may bond to spectators, and not if one of its ligands is their like. Any other bond to one counts as another species, and so as another step. Whether such a layer would form, or last at a process's temperature, isn't tested here.", "the_layer_alone_in_rev-vdW-DF2": {"copies_by_their_bonds": {"C to 1 Ru (×2); C to 2 Ru; C to 3 Ru": 2}}, "known_errors": ["Against 9 binding energies of H, O and small molecules on Ru, Rh and Ir, derived from measurements, the mean absolute error was 0.33 eV (29% of the mean size) in rev-vdW-DF2, 0.49 (43%) in r²SCAN+rVV10, 0.33 (29%) in optB88-vdW and 0.29 (25%) in RPBE. In rev-vdW-DF2, all of them were too strong. RPBE's error is mostly that of NH₃ and two alkanes, which it binds too weakly or not at all. In rev-vdW-DF2, 7 differences between them of over 0.2 eV (0.61 on average) were 25% off, and 100% had the right sign. So rev-vdW-DF2 missed our pass mark (0.2 eV and 25%, with differences under 50% off and 85% right in sign). Trends between faces are barely tested. No measured case had a halogen, a precursor or a large ligand, or was on Mo or a compound.", "That check is of clean faces. Among spectators only two values were checked, water's binding among O on Ru and CO's barrier to burning among O on Rh (with 0.44 of a layer, against the measured 0.5), and the mean absolute error was 0.18 eV (20% of the mean size) in rev-vdW-DF2, 0.33 (37%) in r²SCAN+rVV10, 0.18 (21%) in optB88-vdW and 0.27 (30%) in RPBE. These are too few for a pass.", "A lower arrangement may exist. A fragment that is no step's reactant has seldom had such a start.", "Of 161 random states and tops on covered faces, a search twice as long from another seed found one lower by over 0.1 eV for 29 (18%), by 1.12 eV at most, and only a higher one for 25. It found one for 1 of the 2 that had none.", "In 14 random cases with no spin in the narrower cells, VASP's r²SCAN+rVV10 gave the saddles' heights over their two ends within 0.008 eV of this program's on average (1.0% of their mean size), and 0.04 eV at worst."], "search": "The learned potential PET-MAD relaxed 72 starts, and then 32 changes to the lowest. Some were set aside, as it broke up (4 starts). Another learned potential relaxed the lowest again. DFT relaxed 5 of the proposed structures.", "reaction": "chd(g) → chd*", "its_energy_eV": {"covered": {"rev-vdW-DF2": -1.97, "r²SCAN+rVV10": -2.28, "optB88-vdW": -1.93, "RPBE": -0.01, "range": "2.27 eV, 147% of their mean size (0.35 eV without RPBE)", "signs": "too near zero to tell"}, "clean": {"rev-vdW-DF2": -2.48, "r²SCAN+rVV10": -2.89, "optB88-vdW": -2.29, "RPBE": -0.72}}, "rise_from_the_clean_face_eV": {"rev-vdW-DF2": 0.5, "r²SCAN+rVV10": 0.61, "optB88-vdW": 0.36, "RPBE": 0.71, "range": "0.35 eV, 64% of their mean size (0.25 eV without RPBE)", "signs": "agree"}, "in_rev-vdW-DF2": {"bonded": "C to 1 Ru (×3); C to 2 Ru; H to 1 Ru", "bonded_on_the_clean_face": "C to 1 Ru (×3); C to 2 Ru; H to 1 Ru", "bonds_to_the_slab_Å": {"C1–Ru(s)": [2.2], "C3–Ru(s)": [2.38, 2.47], "C5–Ru(s)": [2.18], "H11–Ru(s)": [1.96], "C13–Ru(s)": [2.23]}, "own_bonds_Å": {"C1–C3": 1.46, "C3–C5": 1.45, "C5–C7": 1.51, "C7–C10": 1.52, "C1–C13": 1.43, "C10–C13": 1.52}, "bader_charge_e": -0.43, "bader_charges_e": {"C1": -0.12, "C3": -0.17, "C5": -0.11, "C7": 0.06, "C10": 0.04, "C13": -0.12}, "work_function_eV": {"the_layer_alone": 3.98, "with_it": 3.61}, "wavenumbers_cm-1": "103 111 112 214 254 290 383 401 504 517 549 698 736 770 821 836 854 886 919 975 983 1050 1083 1099 1128 1186 1238 1281 1309 1346 1359 1388 1415 1463 2482 2861 2904 2916 2967 3007 3024 3039", "to_the_nearest_spectators_Å": ["H9–H(l) 2.02", "H6–H(l) 2.20"], "structure_Å": "C1 0.00 0.00 2.12; H2 0.34 1.00 2.43; C3 1.00 -1.05 2.00; H4 2.05 -0.78 2.16; C5 0.62 -2.43 2.26; H6 1.45 -3.07 2.59; C7 -0.62 -2.60 3.11; H8 -0.37 -2.30 4.15; H9 -0.93 -3.65 3.15; C10 -1.79 -1.74 2.64; H11 -2.39 -2.32 1.87; H12 -2.55 -1.66 3.44; C13 -1.39 -0.34 2.21; H14 -2.04 0.46 2.56; Ru(s) -0.81 -0.05 0.08; Ru(s) 0.61 -2.42 0.09; Ru(s) 1.95 -0.09 -0.08; Ru(s) -2.12 -2.44 -0.07; H(l) -1.31 -5.45 2.30; H(l) 2.25 -5.04 2.03"}, "run_times": ["a search for a fragment's layers with the learned potential PET-MAD (124 atoms): 1,649 s on 16 vCPUs (AMD EPYC).", "anneals by molecular dynamics, and relaxations with a learned potential, and not DFT (84 atoms): 85 s on one shared H100.", "relaxations with a learned potential, and not DFT, 2 runs (84 to 98 atoms): 1 to 2 s each on one shared H100.", "rev-vdW-DF2 relaxation of a slab in our DFT code, 9 runs (84 to 98 atoms): 66 to 296 s each on 16 vCPUs (AMD EPYC, Intel Xeon).", "rev-vdW-DF2 single point on a slab in our DFT code, with a search for lower electronic states, 5 runs (84 to 98 atoms): 41 to 842 s each on 16 vCPUs (AMD EPYC, Intel Xeon).", "a search for a fragment's poses with the learned potential PET-MAD (78 atoms): 195 s on 16 vCPUs (AMD EPYC).", "a search for a fragment's poses among spectators with the learned potential PET-MAD (98 atoms): 613 s on 16 vCPUs (Intel Xeon).", "r²SCAN+rVV10 single point on a slab in our DFT code, with a search for lower electronic states, 2 runs (84 to 98 atoms): 148 to 284 s each on 16 vCPUs (AMD EPYC, Intel Xeon).", "optB88-vdW single point on a slab in our DFT code, with a search for lower electronic states, 2 runs (84 to 98 atoms): 47 to 76 s each on 16 vCPUs (AMD EPYC).", "RPBE single point on a slab in our DFT code, with a search for lower electronic states, 2 runs (84 to 98 atoms): 50 to 71 s each on 16 vCPUs (Intel Xeon).", "rev-vdW-DF2 force constants of an adsorbate by finite differences in our DFT code, 3 runs (98 atoms): 428 to 1,101 s each on 16 vCPUs (AMD EPYC, Intel Xeon)."]}